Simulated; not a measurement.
{"formula": "LiCdPSe4", "space_group": "I-4", "property": "band gap", "method": {"name": "HSE06, without phonons or spin–orbit coupling, but for the values that name the coupling", "program": "dft", "known_error": "In our tests on 150 semiconductors to which it gave 1 to 4 eV, HSE06 missed the measured gap by 0.3 eV on average, and was up to about 1 eV too narrow in ionic ones."}, "notes": ["Coordinates of k are in the reciprocal axes of the conventional cell."], "values": {"band_gap_eV": 2.76, "gap_type": "indirect", "valence_top_at": "zone-boundary point k = (0.5, 0.5, 0)", "conduction_bottom_at": "zone-boundary point k = (0, 0, 1)", "least_direct_gap_eV": 3.09, "least_direct_gap_at": "zone-boundary point k = (0.5, 0.5, 0)", "band_gap_with_spin_orbit_eV": 2.76}, "structure": {"cell": {"a": 6.206, "c": 9.603}, "sites": [["Li", "2a", 0, 0, 0], ["Cd", "2b", 0, 0, 0.5], ["P", "2c", 0, 0.5, 0.25], ["Se", "8g", 0.2127, 0.2708, 0.1394]], "relaxed_in": "r²SCAN+rVV10", "starting_structure": "a calculated one from the Open Quantum Materials Database"}, "ground_state": {"method": "r²SCAN+rVV10", "program": "dft", "energy_above_hull_meV_per_atom": 49, "band_gap_eV": 2.09, "magnetic_order": "none"}, "notes_on_the_results": {"notes": ["Spin–orbit coupling doesn't change the gap in r²SCAN on this structure, and so is taken not to change HSE06's."]}, "run_times": {"this_property": ["HSE06 single point with band energies (7 atoms, 4×4×4 k-mesh, bands at 1 k-point): 22 s on 16 vCPUs (Intel Xeon).", "r²SCAN single point, 2 runs (7 atoms): 6 s (4×4×4 k-mesh) and 14 s (6×6×6 k-mesh) on 4 vCPUs (Intel Xeon).", "r²SCAN single point with band energies, 3 runs (7 atoms, 4×4×4 k-mesh): from 6 s (bands at 9 k-points) to 21 s (bands at 18 k-points) on 4 vCPUs (Intel Xeon), summing to 40 s.", "r²SCAN+SOC single point with band energies (7 atoms, 4×4×4 k-mesh, with a search for the band edges over many further k-points): 27 s on 16 vCPUs (Intel Xeon).", "Together these used 17 vCPU-minutes.", "Of these, the runs added for a study of the band edges with spin–orbit coupling (methods run: r²SCAN, r²SCAN+SOC) used 11 vCPU-minutes.", "A calculation may also rest on runs that weren't added for it."]}}